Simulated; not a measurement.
{"formula": "Ba6Nd2Ti4O17", "space_group": "P6_3/mmc", "property": "dielectric response", "method": {"name": "r²SCAN perturbation theory, at 0 K", "program": "our DFT code", "known_error": "In our tests against measurements, in r²SCAN, electronic permittivities under 5, in transition metals' compounds, were typically 10% off (4 crystals); in oxides with 4f in the core, three electronic ones were within 7%."}, "notes": ["The indices and the reflectance, at normal incidence, hold well below the gap and above the vibrations, and the polarisability is by Clausius and Mossotti's relation. A single permittivity is a mean over directions, and the single index and the reflectance follow from the mean electronic permittivity. The principal indices are listed lowest first, and the birefringence is their spread.", "Tensors have x along a and y in the plane of a and b, and a Born tensor is that of the atom at its site's listed position, with a row for each direction of the field. An element's sites are numbered in the structure's order.", "The listed frequencies are harmonic, at Γ and transverse, with each degenerate set given once, and a negative one is imaginary. Stability away from Γ wasn't calculated.", "The remaining notes are on the crystal's structure and ground state.", "Nd is calculated as trivalent, with its 4f electrons held in the core, so their moment and levels are left out. Its PAW file is pslibrary's, regenerated with an added f projector that was set by agreement with VASP.", "The gap in r²SCAN is usually too narrow, but the 4f levels that are left out, above all Pr's and Tb's, can really lie inside a wide gap, and make the real one narrower still."], "values": {"static_permittivity": null, "electronic_permittivity": 4.16, "ionic_permittivity": null, "refractive_index": 2.04, "principal_refractive_indices": [2.023, 2.023, 2.073], "birefringence": 0.05, "reflectance_below_the_gap": 0.117, "electronic_polarisability_Å3_per_formula_unit": 57.8, "static_permittivity_tensor": null, "electronic_permittivity_tensor": [[4.09, 0, 0], [0, 4.09, 0], [0, 0, 4.3]], "born_charges_e": [{"site": "Ba1", "mean": 2.75, "tensor": [[2.65, 0, 0], [0, 2.65, 0], [0, 0, 2.97]]}, {"site": "Ba2", "mean": 2.65, "tensor": [[2.92, 0, 0], [0, 2.92, 0], [0, 0, 2.09]]}, {"site": "Ba3", "mean": 2.8, "tensor": [[2.39, 0, 0], [0, 2.39, 0], [0, 0, 3.64]]}, {"site": "Ba4", "mean": 2.75, "tensor": [[2.99, 0, 0], [0, 2.99, 0], [0, 0, 2.28]]}, {"site": "Nd", "mean": 4.84, "tensor": [[4.62, 0, 0], [0, 4.62, 0], [0, 0, 5.29]]}, {"site": "Ti1", "mean": 5.13, "tensor": [[5.0, 0, 0], [0, 5.0, 0], [0, 0, 5.39]]}, {"site": "Ti2", "mean": 3.73, "tensor": [[3.52, 0, 0], [0, 3.52, 0], [0, 0, 4.15]]}, {"site": "O1", "mean": -2.3, "tensor": [[-1.23, 0, 0], [0, -1.23, 0], [0, 0, -4.45]]}, {"site": "O2", "mean": -2.65, "tensor": [[-1.82, 0, 0], [0, -3.37, 0], [0, 0, -2.76]]}, {"site": "O3", "mean": -2.46, "tensor": [[-1.66, 0, 0], [0, -3.51, 1.06], [0, 1.09, -2.21]]}, {"site": "O4", "mean": -2.76, "tensor": [[-1.71, 0, 0], [0, -3.89, -1.38], [0, -1.19, -2.68]]}], "infrared_active_frequencies_cm-1": [-67, 58, 75, 78, 91, 93, 94, 107, 110, 129, 153, 170, 203, 216, 275, 299, 334, 335, 363, 377, 413, 516, 537, 685, 708, 817, 858], "permittivity_that_each_adds": null, "other_optical_frequencies_cm-1": [-80, -79, -67, -48, -47, -32, -30, 20, 28, 31, 50, 52, 53, 55, 55, 61, 70, 77, 77, 77, 86, 89, 92, 92, 97, 104, 105, 106, 108, 112, 114, 116, 131, 140, 142, 145, 154, 159, 167, 173, 178, 212, 229, 229, 244, 257, 264, 268, 269, 269, 295, 297, 298, 332, 334, 335, 355, 355, 357, 377, 383, 384, 385, 413, 413, 413, 448, 448, 533, 534, 537, 538, 538, 593, 685, 687, 687, 760, 769, 778, 781, 786, 819, 826, 826, 891], "highest_polar_longitudinal_frequency_cm-1": 891}, "structure": {"cell": {"a": 6.003, "c": 30.245}, "sites": [["Ba", "2a", 0, 0, 0], ["Ba", "2b", 0, 0, 0.25], ["Ba", "4f", "1/3", "2/3", 0.0888], ["Ba", "4f", "1/3", "2/3", 0.6869], ["Nd", "4e", 0, 0, 0.1262], ["Ti", "4f", "1/3", "2/3", 0.2044], ["Ti", "4f", "1/3", "2/3", 0.5518], ["O", "4f", "1/3", "2/3", 0.0067], ["O", "6h", 0.4817, 0.9634, 0.25], ["O", "12k", 0.1701, 0.3402, 0.5742], ["O", "12k", 0.1783, 0.3566, 0.1712]], "relaxed_in": "r²SCAN", "starting_structure": "a measured one from the Crystallography Open Database"}, "ground_state": {"method": "r²SCAN", "program": "our DFT code", "energy_above_hull_meV_per_atom": 19, "magnetic_order_without_4f_moments": "none"}, "notes_on_the_results": {"notes": ["The static permittivity is too unsure to count as a result. A vibration at Γ is imaginary, at 80i cm⁻¹, so in r²SCAN the crystal would distort, unless zero-point motion or heat holds it. The ions' response holds only at a minimum. Moving the atoms along the vibration at 80i cm⁻¹ would lower the space group to P6_3/m. From the electrons and the real vibrations alone, the static permittivity would be 41.1 in the plane of a and b and 19.9 along c, with a mean of 34.0. That leaves out a polar vibration that came out imaginary or at zero, so a real crystal's value may be far higher for a field along that vibration's dipole.", "The lowest optical vibration's kinetic energy is 100% O, and the highest one's 75% O and 25% Ti.", "By site, the lowest vibration's kinetic energy is 71% O4, 17% O2 and 12% O3.", "The structure's symmetry forbids piezoelectricity."]}, "run_times": {"this_property": ["Our DFT code, r²SCAN DFPT Γ-point phonons, permittivity and Born charges with their ground state (58 atoms, 16 k-points, 36-point k-mesh for the field's response in a reduced basis): 43 min on 32 vCPUs (Intel Xeon)."]}}